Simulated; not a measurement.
{"subject": "Diffusion of one Ru adatom on Si(111), with one Cl on each top Si atom", "series": ["Adatoms on Si(111), with one Cl on each top Si atom, in which the adatom changes"], "substrate": "The cell has Cl₉H₉Si₅₄ and one adatom, in 11.53 × 11.53 Å at 120°, and is 26.1 Å high. The slab was cut from the bulk crystal, with 3 bilayers and an H-capped back. The lowest bilayer and its H are held. Its lattice constants are r²SCAN+rVV10's. The clean slab was relaxed in each semilocal method, also from one random shake, which found nothing lower by over 0.02 eV.", "method": {"r²SCAN+rVV10": "Plane-wave PAW in the DFT code, with a cutoff of 510 eV (the middle of a smooth one), 2 × 2 k-points centred on Γ, Gaussian smearing of 0.01 eV extrapolated to zero, and a dipole correction. Spin is collinear, with a free moment. Each site and saddle is converged to 0.03 eV/Å on DFT's own forces, and each saddle's DFT curvature along its path is negative or nearly zero, unless a doubt says otherwise. Forces had an SCF tolerance of 1e-6 eV an atom, which is looser than the default. Each energy had the default, and the program's search for lower electronic states.", "rev-vdW-DF2": "Converged in the same way in the same cell, with a cutoff of 510 eV. r²SCAN+rVV10's points didn't give its barriers, so it had a search of its own, from those paths.", "PBEsol": "Converged in the same way in the same cell, with a cutoff of 510 eV. r²SCAN+rVV10's points didn't give its barriers, so it had a search of its own, from those paths.", "HSE06+D3(BJ)": "Single points on r²SCAN+rVV10's structures, at 510 eV, with the search for lower electronic states. D3 has its published weights, under which its coefficients can jump along a path, so the barriers are HSE06's without it. Only each route's highest saddle was repeated.", "search": "The learned potential PET-MAD-S v1.6.0 and then PET-OMAD-S v1.0.0, corrected to this case's 60 r²SCAN+rVV10 points, proposed the structures. From 8 unlike places it found 4 sites and traced 8 paths between sites. Exchange with the surface's atoms isn't covered. Every energy here is DFT's, but which sites a saddle joins, and the stability of each point in other directions, rest on that corrected potential. Two uncorrected potentials also relaxed starts on and between the surface's caps. DFT tried 1 proposal of theirs, which gave no site under the lowest until then. One more round let routes stop at minima beneath the surface that lie above the lowest site, and gave no clearly lower route on the corrected potential.", "left_out": "The energies have no zero-point or thermal part, and no spin–orbit coupling. The cell is neutral, and the surface has no defects but those named."}, "known_errors": ["Against 87 measured barriers on flat faces, mostly of metals, r²SCAN+rVV10's median error is 26% (0.08 eV), more often too high than too low, which misses our mark of 20%. Between cases that share an adatom or a substrate and differ by over 0.1 eV, it has the right order in 169 of 186 pairs, with a mean error of 47% of the mean difference. The measurements have errors too, and those of different laboratories sometimes differ severalfold. Only 9 of them aren't on metals (Ge(001), Si(001), TiO2(110), graphene), and there the median error is 31% (0.09 eV), or 26% in PBEsol.", "Against 26 measured adsorption energies of metal atoms, nearly all on metals, r²SCAN+rVV10's median error is 26% (0.53 eV; always guessing the measured median gives 15%), and it binds too strongly in 21. That misses our mark of 10%.", "A harder search from other starts, begun on another potential, was made for 19 random cases of this sort (4 slower ones, on the less symmetric faces above all, had not ended, and may do worse). It changed 1 of 18 barriers by over 0.03 eV (+0.12 eV), and 3 more had a value in only one of the searches. Rearranged structures are only met by chance, and it met one over 0.1 eV below the usual search's lowest in 4 of those cases. In one its lowest site was 0.1 eV (3%) lower.", "Thicker or wider slabs of this sort weren't tried with an adatom."], "meanings": "An adsorption energy is from the clean slab and the free atom, and is negative where the atom binds. A barrier for hopping is the highest saddle on the lowest route that was found from the adatom's lowest site to a copy of it, less that site's energy. A structure counts as rearranged, and not as a site, if an atom of the slab has left its place, or if the adatom lies over 2 Å below where it would touch the slab from above (by covalent radii). The capping Cl isn't counted in that height, so a site may lie between the caps or under them. At a site no such Cl has come off the slab.", "doubts": ["Some of these results are doubtful; see the notes after them."], "energies_eV": {"adsorption energy": {"r²SCAN+rVV10": -4.363, "rev-vdW-DF2": -4.832, "PBEsol": -5.832, "HSE06+D3(BJ)": -3.661}, "adsorption energy in the rearranged structure": {"r²SCAN+rVV10": -4.774}}, "not_found": ["The barrier for hopping in the easiest direction isn't given in r²SCAN+rVV10 and HSE06, as r²SCAN+rVV10's lowest route climbs out of the top bilayer, in which the atom lies. That route's top lies 0.90 and 0.63 eV above the site.", "The barrier for hopping in the easiest direction isn't given in rev-vdW-DF2, as rev-vdW-DF2's lowest route climbs out of the top bilayer, in which the atom lies. That route's top lies 1.08 eV above the site.", "The barrier for hopping in the easiest direction isn't given in PBEsol, as PBEsol's lowest route climbs out of the top bilayer, in which the atom lies. That route's top lies 1.21 eV above the site."], "agreement_between_methods": ["The adsorption energy spans 2.171 eV among these 4 methods, or 46% of their mean size.", "They agree on the sign of each energy that more than one of them gives."], "sites_and_saddles_in_r²SCAN+rVV10": {"lowest site": {"nearest_neighbours_A": "2 Si at 2.32, 1 Si at 2.35, 1 Si at 2.36, 1 Si at 2.37, 1 Si at 2.41", "height_over_the_clean_slab's_outermost_atom_A": -1.97, "most_displaced_atom_of_the_slab": "Cl, by 0.47 Å", "adatom's_Bader_charge_e": -0.85, "adatom's_Hirshfeld_moment_muB": 0.12, "cell's_moment_muB": 0.5, "atoms_around_the_adatom_A": "Ru 0.00 0.00 0.00; Si 0.07 -2.31 0.15; Si 2.04 1.10 0.15; Si -2.03 1.18 0.14; Si -1.92 -1.07 -0.86; Si -0.03 2.21 -0.86; Si 1.95 -1.12 -0.87; Cl -2.25 1.31 2.18; Cl 0.08 -2.62 2.19; Cl 2.31 1.25 2.19; Si -0.01 2.23 -3.21; Si -1.93 -1.11 -3.21; Si 1.93 -1.12 -3.22; Si 0.00 0.00 -3.99"}, "saddle of the hop, whose barrier isn't given": {"nearest_neighbours_A": "2 Si at 2.26, 1 Si at 2.33", "height_over_the_clean_slab's_outermost_atom_A": -1.16, "most_displaced_atom_of_the_slab": "Cl, by 0.54 Å", "adatom's_Hirshfeld_moment_muB": 1.15, "cell's_moment_muB": 2.0, "highest_filled_and_lowest_empty_level_at_the_sampled_k_points_from_the_vacuum_eV": {"r²SCAN+rVV10": [-5.22, -4.83], "HSE06+D3(BJ)": [-5.46, -4.63]}, "adatom's_rough_share_of_the_motion_along_the_path": 0.83, "atoms_around_the_adatom_A": "Ru 0.00 0.00 0.00; Si 1.32 1.62 -0.84; Si 1.26 -0.85 -1.67; Si -0.87 -1.97 -0.89; Cl 1.27 1.89 1.31; Cl -1.00 -2.08 1.27; Si -2.57 1.28 -0.88; Si -0.68 2.48 -1.66; Cl -2.63 1.32 1.20; Si -2.75 -0.91 -1.70; Cl 3.05 -1.92 1.15; Si 3.12 -1.98 -0.92"}, "other site 1": {"energy_over_the_lowest_site_eV": 0.079, "nearest_neighbours_A": "3 Si at 2.39, 3 Si at 2.65, 3 Cl at 2.74", "height_over_the_clean_slab's_outermost_atom_A": -1.4, "most_displaced_atom_of_the_slab": "Cl, by 0.12 Å", "adatom's_Hirshfeld_moment_muB": 1.34, "cell's_moment_muB": 2.0, "highest_filled_and_lowest_empty_level_at_the_sampled_k_points_from_the_vacuum_eV": {"r²SCAN+rVV10": [-5.45, -4.66]}, "atoms_around_the_adatom_A": "Ru 0.00 0.00 0.00; Si 0.00 -2.29 -0.70; Si 1.98 1.14 -0.70; Si -1.98 1.14 -0.70; Si -1.93 -1.11 -1.43; Si 1.93 -1.11 -1.43; Si 0.00 2.23 -1.43; Cl 0.00 -2.33 1.44; Cl -2.02 1.16 1.44; Cl 2.02 1.17 1.44"}, "rearranged structure": {"energy_over_the_lowest_site_eV": -0.411, "place": "beneath the surface", "nearest_neighbours_A": "1 Si at 2.35, 3 Si at 2.46, 3 Si at 2.69, 2 Si at 2.73, 1 Si at 2.74", "height_over_the_clean_slab's_outermost_atom_A": -3.67, "most_displaced_atom_of_the_slab": "Si, by 0.09 Å", "adatom's_Hirshfeld_moment_muB": 0.97, "cell's_moment_muB": 2.0, "highest_filled_and_lowest_empty_level_at_the_sampled_k_points_from_the_vacuum_eV": {"r²SCAN+rVV10": [-5.66, -5.25]}, "atoms_around_the_adatom_A": "Ru 0.00 0.00 0.00; Si 0.00 0.00 -2.35; Si 0.00 2.30 0.87; Si 2.00 -1.15 0.87; Si -2.00 -1.15 0.87; Si 1.94 -1.12 -1.49; Si 0.00 2.24 -1.49; Si -1.94 -1.12 -1.49; Si 0.00 -2.22 1.59; Si 1.92 1.11 1.59; Si -1.93 1.11 1.60"}}, "in_the_other_searches": {"rev-vdW-DF2": {"lowest site": {"nearest_neighbours_A": "2 Si at 2.33, 1 Si at 2.35, 2 Si at 2.37, 1 Si at 2.42", "size_of_the_adatom's_moment_muB": 0.1}, "saddle of the easiest hop": {"nearest_neighbours_A": "1 Si at 2.25, 1 Si at 2.26, 1 Si at 2.31", "size_of_the_adatom's_moment_muB": 0.66}}, "PBEsol": {"lowest site": {"nearest_neighbours_A": "2 Si at 2.32, 1 Si at 2.35, 2 Si at 2.36, 1 Si at 2.41", "size_of_the_adatom's_moment_muB": 0.09}, "saddle of the easiest hop": {"nearest_neighbours_A": "1 Si at 2.20, 1 Si at 2.27, 1 Si at 2.30", "size_of_the_adatom's_moment_muB": 0.08}}}, "clean_surface": {"band_edges_on_a_Γ_centred_3x3_mesh_from_the_vacuum_eV": {"r²SCAN+rVV10": [-5.93, -4.74], "HSE06+D3(BJ)": [-6.26, -4.64]}, "the_same_at_the_k_points_of_the_adatom's_runs,_which_can_miss_the_edges": {"r²SCAN+rVV10": [-5.93, -4.74], "HSE06+D3(BJ)": [-6.26, -4.64]}}, "free_atom": {"moment_muB": {"r²SCAN+rVV10": 4.0, "rev-vdW-DF2": 4.0, "PBEsol": 4.0, "HSE06+D3(BJ)": 4.0}}, "notes_on_the_results": {"doubts": ["The search met a structure in which the atom has gone beneath the surface, or displaced or reacted with its atoms, and which is 0.41 eV lower in r²SCAN+rVV10, 0.41 eV lower in rev-vdW-DF2 and 0.18 eV lower in PBEsol. So any barriers are those of a metastable adatom, and the barrier to that structure, which wasn't calculated, may be lower.", "In r²SCAN+rVV10 a path between sites that is lower than the hop leads down into a rearranged structure, on the corrected potential. It wasn't counted as a hop, so the atom may well sink or react before it hops, and no rates are given.", "At the lowest site the atom lies within the top layers, with six or more of their atoms around it, so it is no ordinary adatom.", "In r²SCAN+rVV10 the lowest site has partly filled or nearly touching levels, so the energy and moment there may depend on the cell and the k-mesh, and no polaron was sought.", "For the saddle of the hop, the program warned in HSE06+D3(BJ) that D3's coefficients switch near this geometry, which affects the adsorption energy.", "In HSE06+D3(BJ) the lowest site has partly filled or nearly touching levels, so the energy and moment there may depend on the cell and the k-mesh, and no polaron was sought.", "In r²SCAN+rVV10 and HSE06+D3(BJ) the spin differs between a site and its saddle. The barrier assumes that it changes freely, and a crossing of the two states elsewhere on the path could lie higher."]}, "run_times": ["r²SCAN+rVV10 relaxation of a clean slab (72 atoms): 63 s on 16 vCPUs (AMD EPYC).", "search for sites and paths on the learned potential PET-MAD-S v1.6.0 (73 atoms): 203 s on 8 vCPUs (Intel Xeon).", "r²SCAN+rVV10 single points that steer the search in the DFT code, 7 runs (73 atoms): 43 to 169 s each on 16 vCPUs (AMD EPYC, Intel Xeon, Intel Xeon 6975P-C, Intel Xeon Platinum 8375C).", "search for sites and paths on the learned potential PET-OMAD-S v1.0.0, corrected to the DFT points so far, 10 runs (73 atoms): 206 to 1,171 s each on 8 vCPUs (AMD EPYC, Intel Xeon).", "r²SCAN+rVV10 points that settle a minimum, and its search for lower states, in the DFT code, 6 runs (73 atoms): 367 to 561 s each on 16 vCPUs (Intel Xeon, Intel Xeon 6975P-C).", "r²SCAN+rVV10 points that settle a saddle, and its search for lower states, in the DFT code, 3 runs (73 atoms): 291 to 664 s each on 16 vCPUs (AMD EPYC, Intel Xeon 6975P-C).", "search for sites and paths on the learned potential PET-OMAD-S v1.0.0, corrected to the DFT points so far, 2 runs (73 atoms): 452 to 480 s each on 16 vCPUs (AMD EPYC).", "search for sites between the caps, on the learned potential PET-MAD-S v1.6.0 (73 atoms): 77 s on 16 vCPUs (AMD EPYC).", "search for sites between the caps, on the learned potential PET-OMat-S v1.0.0 (73 atoms): 53 s on 16 vCPUs (Intel Xeon).", "r²SCAN+rVV10 single point of a clean slab, with the search for lower states, in the DFT code (72 atoms): 93 s on 16 vCPUs (AMD EPYC).", "r²SCAN+rVV10 states of a free atom in the DFT code (1 atoms): 43 s on 8 vCPUs (AMD EPYC).", "r²SCAN+rVV10 single point of a clean slab, for its band edges, in the DFT code (72 atoms): 9 s on one H200.", "r²SCAN+rVV10 single points for the adatom's vibrations in the DFT code, 2 runs (73 atoms): 160 to 607 s each on 16 vCPUs (AMD EPYC, Intel Xeon).", "rev-vdW-DF2 relaxation of a clean slab, 2 runs (72 atoms): 29 to 135 s each on 16 vCPUs (AMD EPYC).", "rev-vdW-DF2 single point of a clean slab, with the search for lower states, in the DFT code (72 atoms): 70 s on 16 vCPUs (AMD EPYC).", "rev-vdW-DF2 states of a free atom in the DFT code (1 atoms): 30 s on 8 vCPUs (AMD EPYC).", "rev-vdW-DF2 points that settle a minimum, and its search for lower states, in the DFT code, 5 runs (73 atoms): 153 to 313 s each on 16 vCPUs (AMD EPYC, Intel Xeon).", "rev-vdW-DF2 points that settle a saddle, and its search for lower states, in the DFT code, 3 runs (73 atoms): 225 to 348 s each on 16 vCPUs (AMD EPYC).", "rev-vdW-DF2 single points that steer the search in the DFT code, 2 runs (73 atoms): 103 to 278 s each on 16 vCPUs (Intel Xeon).", "PBEsol relaxation of a clean slab, 2 runs (72 atoms): 15 to 85 s each on 16 vCPUs (AMD EPYC).", "PBEsol single point of a clean slab, with the search for lower states, in the DFT code (72 atoms): 77 s on 16 vCPUs (AMD EPYC).", "PBEsol states of a free atom in the DFT code (1 atoms): 14 s on 8 vCPUs (AMD EPYC).", "PBEsol points that settle a minimum, and its search for lower states, in the DFT code, 3 runs (73 atoms): 129 to 663 s each on 16 vCPUs (AMD EPYC, Intel Xeon).", "PBEsol points that settle a saddle, and its search for lower states, in the DFT code, 2 runs (73 atoms): 230 to 234 s each on 16 vCPUs (AMD EPYC).", "PBEsol single points that steer the search in the DFT code, 4 runs (73 atoms): 38 to 104 s each on 16 vCPUs (AMD EPYC, Intel Xeon).", "HSE06+D3(BJ) single point of a clean slab, with the search for lower states, in the DFT code (72 atoms): 25 s on one H200.", "HSE06+D3(BJ) states of a free atom in the DFT code (1 atoms): 48 s on 8 vCPUs (AMD EPYC).", "HSE06+D3(BJ) single point of a clean slab, for its band edges, in the DFT code (72 atoms): 11 s on one H200.", "HSE06+D3(BJ) single points, with the search for lower states, in the DFT code (73 atoms): 1,899 s on 32 vCPUs (Intel Xeon)."]}